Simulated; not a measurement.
{"material": "Rh3Te4", "space_group": "C2/m (12)", "method": "Plane-wave PAW DFT in our DFT code, on a perfect, fully ordered crystal, which may really be disordered, or stable only at another pressure or temperature. The main method, r²SCAN, relaxed it at 0 K within its space group, and searched its primitive cell for a lower electronic or magnetic state. Its Fermi surface is in r²SCAN, PBEsol, LAK (the meta-GGA of Lebeda, Aschebrock and Kümmel), HSE06 and r²SCAN with spin–orbit coupling, all from that structure and any moments, with no further search. Spin–orbit coupling is left out unless it's named. The interpolated bands were cut into sheets at a row of energies, for a thermal mean at 295 K, and Chambers's formula was summed over the electrons' semiclassical orbits on them, without magnetic breakdown. Except in any section on phonons, the scattering isn't calculated. Every state is assumed to have either the same mean free path λ or the same relaxation time, whose size then cancels from the weak-field Hall coefficient. In PBEsol the sheets are the program's coarser ones, since the run with the usual ones failed. The Hall tensors for assumed scattering in PBEsol, at 295 K, and any bands' parts of them, come instead from further runs, in which our own code summed the weak-field limit of Chambers's formula over the sheets' triangles, with no orbits. Those sheets were cut at the usual accuracy, though in PBEsol without the program's optional refinement.", "definitions": "The Hall tensor R is that of E = (R B) × J, and is negative for electrons. Its mean is a third of its trace. The Hall density is 1/|eR|, from that mean, and counts the carriers only for a single round pocket. ρλ is the resistivity times an equal path, and its mean is that of the mean conductivity. The Hall mobility is the size of the mean R over the mean resistivity, so in an anisotropic metal it mixes directions. It's left out where the anisotropy is extreme, or puts it above the mobility for every choice of axes. The ballistic conductance is per area of the named plane. x lies along a, y in the plane of a and b, and z at right angles to both.", "tests": "Our tests, as shares of a Hall tensor's largest component (or of 0.5e-10 m³/C, if that is more), for assumed scattering: in the main method, finer meshes and sheets moved about 4,000 metals' tensors at 0 K by a median 0.3%, about one in 100 by over 10%, and the worst by 56%. Our own sum over the triangles stands in for the orbits where the usual sheets failed, where ρλ differs over tenfold between directions, or where the tensors at 0 and 295 K lie very far apart. In PBEsol, VASP with BoltzTraP2 repeated 131 cells of up to 8 atoms within a median 2.5% for equal paths and 5% for equal times, though a tenth were over about 20% off, and the worst 73%. The finer settings moved the mean transverse magnetoresistance at 100 T nm by a median 0.3% of itself and up to 20%, where it's over 0.001%. HSE06's k-mesh is twice as coarse as the others', and neither it nor the phonons' meshes were tested.", "lab_check": "Our Hall coefficients missed their lab check, which was fixed beforehand for equal paths. In 15 nonmagnetic compounds at room temperature, two of them silicides and none an aluminide, the main method's differed from the measured ones by a median 59%, with one sign wrong, and 5 of 14 elements' signs were wrong too. For equal times the compounds' differed by 57%, with no sign wrong. With the phonons' own scattering they differed by 39%, with no sign wrong, in the 14 that gave a value. Most of the measurements are of films or were read off figures, and three doubtful ones were left out. Other studies of three of our worst misses, which we looked for only afterwards, differ from those used by up to tenfold and lie nearer to ours, so these figures may overstate our errors up to twofold.", "series": ["The Rh–Te system: Hall coefficients"], "doubts": ["Some of these results are doubtful; see the notes after them."], "with_the_phonons'_scattering": "Its phonons weren't calculated, so its stability is unchecked too.", "Hall_coefficient_at_295_K_for_assumed_scattering_1e-10_m3_C": {"r²SCAN": {"equal_mean_free_paths": {"xx": 3.75, "xz": -0.978, "yy": 7.17, "zx": -0.419, "zz": 0.697, "mean": 3.87}, "equal_relaxation_times": {"xx": 1.98, "xz": -1.85, "yy": 4.46, "zx": -1.26, "zz": -0.426, "mean": 2.0}}, "PBEsol": {"equal_mean_free_paths": {"xx": 5.71, "xz": -1.96, "yy": 6.09, "zx": -1.14, "zz": -0.479, "mean": 3.78}, "equal_relaxation_times": {"xx": 3.69, "xz": -2.75, "yy": 4.54, "zx": -1.79, "zz": -1.26, "mean": 2.32}}, "LAK": {"equal_mean_free_paths": {"xx": 2.41, "xz": -0.906, "yy": 6.75, "zx": -0.636, "zz": 1.13, "mean": 3.43}, "equal_relaxation_times": {"xx": 1.32, "xz": -1.39, "yy": 4.21, "zx": -1.03, "zz": 0.034, "mean": 1.85}}, "HSE06": {"equal_mean_free_paths": {"xx": 0.854, "xz": -0.739, "yy": 6.41, "zx": -1.09, "zz": 2.26, "mean": 3.17}, "equal_relaxation_times": {"xx": 0.852, "xz": -0.824, "yy": 4.15, "zx": -0.767, "zz": 0.601, "mean": 1.87}}, "r²SCAN with spin–orbit coupling": {"equal_mean_free_paths": {"xx": 3.82, "xz": -1.47, "yy": 9.71, "zx": -1.04, "zz": 0.621, "mean": 4.72}, "equal_relaxation_times": {"xx": 2.29, "xz": -2.53, "yy": 6.55, "zx": -2.09, "zz": -2.28, "mean": 2.19}}}, "its_mean_for_equal_paths": {"sign": "All 5 methods with a value have it positive, though they share that assumption.", "range_across_methods_1e-10_m3_C": 1.55, "as_percent_of_their_mean_size": 41.0}, "from_that_mean": {"r²SCAN": {"sign": "as of holes", "Hall_density_1e22_per_cm3": 1.61, "Hall_density_per_atom": 0.358, "Hall_mobility_for_each_nm_of_path_cm2_V_s": 1.84}, "PBEsol": {"sign": "as of holes", "Hall_density_1e22_per_cm3": 1.65, "Hall_density_per_atom": 0.367, "Hall_mobility_for_each_nm_of_path_cm2_V_s": 1.83}, "LAK": {"sign": "as of holes", "Hall_density_1e22_per_cm3": 1.82, "Hall_density_per_atom": 0.404, "Hall_mobility_for_each_nm_of_path_cm2_V_s": 1.6}, "HSE06": {"sign": "as of holes", "Hall_density_1e22_per_cm3": 1.97, "Hall_density_per_atom": 0.437, "Hall_mobility_for_each_nm_of_path_cm2_V_s": 1.42}, "r²SCAN with spin–orbit coupling": {"sign": "as of holes", "Hall_density_1e22_per_cm3": 1.32, "Hall_density_per_atom": 0.294, "Hall_mobility_for_each_nm_of_path_cm2_V_s": 2.05}}, "by_band_in_r²SCAN_for_equal_paths": {"about": "The bands near the Fermi level, upwards in energy, but for those with next to no part. Two that a screw axis sticks together on a face of the zone count as one.", "bands": [{"percent_of_the_conductivity": 0.0, "part_of_the_mean_Hall_coefficient_1e-10_m3_C": 0.02}, {"percent_of_the_conductivity": 29.8, "part_of_the_mean_Hall_coefficient_1e-10_m3_C": 3.5}, {"percent_of_the_conductivity": 70.0, "part_of_the_mean_Hall_coefficient_1e-10_m3_C": 0.483}, {"percent_of_the_conductivity": 0.1, "part_of_the_mean_Hall_coefficient_1e-10_m3_C": -0.135}]}, "magnetoresistance": {"about": "The rise of the resistivity in a field, in % and to no finer than 0.001, for equal paths. It depends only on the field times the path. A mean is over fields and currents along x, y and z. These values have no lab check.", "transverse_mean": {"r²SCAN": {"100 T nm": 1.7, "1000 T nm": 44.0}, "PBEsol": {"100 T nm": 2.3, "1000 T nm": 57.0}, "LAK": {"100 T nm": 1.5, "1000 T nm": 41.0}, "HSE06": {"100 T nm": 1.3, "1000 T nm": 37.0}, "r²SCAN with spin–orbit coupling": {"100 T nm": 1.3, "1000 T nm": 43.0}}, "longitudinal_mean": {"r²SCAN": {"100 T nm": 1.1, "1000 T nm": 28.0}, "PBEsol": {"100 T nm": 1.4, "1000 T nm": 28.0}, "LAK": {"100 T nm": 1.0, "1000 T nm": 28.0}, "HSE06": {"100 T nm": 0.98, "1000 T nm": 29.0}, "r²SCAN with spin–orbit coupling": {"100 T nm": 0.81, "1000 T nm": 25.0}}, "in_r²SCAN_at_100_T_nm": {"field along x": {"current along x": 1.0, "current along y": 1.3, "current along z": 2.4}, "field along y": {"current along x": 1.5, "current along y": 0.96, "current along z": 1.7}, "field along z": {"current along x": 1.8, "current along y": 1.7, "current along z": 1.3}}}, "Fermi_surface": {"r²SCAN": {"rho_lambda_1e-16_ohm_m2": {"xx": 23.7, "xz": -4.28, "yy": 17.6, "zx": -4.28, "zz": 24.4, "mean": 21.0}, "mean_speed_1e5_m_s": 5.48, "ballistic_conductance_1e15_S_m2": {"(001)": 0.335, "(100)": 0.374, "(010)": 0.403, "(110)": 0.398, "(101)": 0.367, "(011)": 0.379, "(111)": 0.371}}, "PBEsol": {"rho_lambda_1e-16_ohm_m2": {"xx": 23.0, "xz": -2.68, "yy": 16.4, "zx": -2.68, "zz": 25.2, "mean": 20.7}, "mean_speed_1e5_m_s": 4.78, "ballistic_conductance_1e15_S_m2": {"(001)": 0.324, "(100)": 0.362, "(010)": 0.419, "(110)": 0.415, "(101)": 0.348, "(011)": 0.392, "(111)": 0.38}}, "LAK": {"rho_lambda_1e-16_ohm_m2": {"xx": 24.2, "xz": -4.94, "yy": 18.2, "zx": -4.94, "zz": 24.7, "mean": 21.4}, "mean_speed_1e5_m_s": 5.84, "ballistic_conductance_1e15_S_m2": {"(001)": 0.336, "(100)": 0.374, "(010)": 0.394, "(110)": 0.389, "(101)": 0.369, "(011)": 0.371, "(111)": 0.364}}, "HSE06": {"rho_lambda_1e-16_ohm_m2": {"xx": 26.2, "xz": -5.83, "yy": 19.1, "zx": -5.83, "zz": 25.2, "mean": 22.3}, "mean_speed_1e5_m_s": 7.23, "ballistic_conductance_1e15_S_m2": {"(001)": 0.332, "(100)": 0.36, "(010)": 0.379, "(110)": 0.372, "(101)": 0.363, "(011)": 0.354, "(111)": 0.35}}, "r²SCAN with spin–orbit coupling": {"rho_lambda_1e-16_ohm_m2": {"xx": 26.3, "xz": -3.04, "yy": 17.9, "zx": -3.04, "zz": 27.9, "mean": 23.0}, "mean_speed_1e5_m_s": 4.78, "ballistic_conductance_1e15_S_m2": {"(001)": 0.288, "(100)": 0.321, "(010)": 0.381, "(110)": 0.376, "(101)": 0.31, "(011)": 0.356, "(111)": 0.345}}}, "at_0_K": {"Hall_coefficient_1e-10_m3_C": {"r²SCAN": {"equal_mean_free_paths": {"xx": 2.79, "xz": -0.694, "yy": 7.18, "zx": -0.26, "zz": 0.42, "mean": 3.46}, "equal_relaxation_times": {"xx": 1.86, "xz": -1.86, "yy": 4.43, "zx": -1.27, "zz": -0.568, "mean": 1.91}}}, "largest_change_of_a_component_with_finer_meshes_and_sheets_in_r²SCAN": {"equal_mean_free_paths": {"1e-10_m3_C": 0.013, "percent_of_the_largest_component": 0.2}, "equal_relaxation_times": {"1e-10_m3_C": 0.008, "percent_of_the_largest_component": 0.2}}}, "copper_calculated_likewise": {"Hall_coefficient_at_295_K_1e-10_m3_C": {"with_the_phonons'_scattering": {"r²SCAN": -0.399, "PBEsol": -0.389, "RPBE": -0.477}, "equal_mean_free_paths": {"r²SCAN": -0.357, "PBEsol": -0.358, "LAK": -0.35, "HSE06": -0.375}, "equal_relaxation_times": {"r²SCAN": -0.452, "PBEsol": -0.453, "LAK": -0.444, "HSE06": -0.472}}, "transverse_magnetoresistance_at_100_T_nm_percent": {"r²SCAN": 0.027, "PBEsol": 0.027, "LAK": 0.027, "HSE06": 0.028}}, "structure_in_r²SCAN": {"conventional_cell": {"lengths_A": [13.0232, 3.9802, 6.8667], "angles_deg": [90.0, 119.12, 90.0]}, "primitive_vectors_A": [[6.5116, -1.9901, 0.0], [6.5116, 1.9901, 0.0], [-3.3417, 0.0, 5.9987]], "fractional_sites": [["Rh", 0.0, 0.0, 0.0], ["Rh", 0.2646, 0.2646, 0.2813], ["Rh", 0.7354, 0.7354, 0.7187], ["Te", 0.1216, 0.1216, 0.4538], ["Te", 0.8784, 0.8784, 0.5462], ["Te", 0.3658, 0.3658, 0.0202], ["Te", 0.6342, 0.6342, 0.9798]]}, "notes_on_the_results": {"doubts": ["For a field along at least one axis, the Hall coefficient's sign depends on the scattering."]}, "run_times": ["r²SCAN relaxation of the crystal, with a search for lower electronic states, in our DFT code (7 atoms): 560 s on 32 vCPUs (AMD EPYC 9755).", "r²SCAN Fermi sheets at 295 K, with their orbits in a magnetic field, in our DFT code (7 atoms): 371 s on 16 vCPUs (AMD EPYC).", "r²SCAN Fermi sheets at 0 K, with their orbits in a magnetic field, in our DFT code, 2 runs (7 atoms): 89 to 97 s each on 16 vCPUs (AMD EPYC, Intel Xeon).", "PBEsol Fermi sheets at 295 K, with their orbits in a magnetic field, in our DFT code, in which at least one calculation stopped for want of memory: 117 s on 16 vCPUs (Intel Xeon).", "PBEsol Fermi sheets at 295 K, with their orbits in a magnetic field, in our DFT code (7 atoms): 65 s on 16 vCPUs (Intel Xeon).", "LAK Fermi sheets at 295 K, with their orbits in a magnetic field, in our DFT code (7 atoms): 324 s on 16 vCPUs (Intel Xeon).", "HSE06 Fermi sheets at 295 K, with their orbits in a magnetic field, in our DFT code (7 atoms): 348 s on 16 vCPUs (Intel Xeon).", "r²SCAN with spin–orbit coupling Fermi sheets at 295 K, with their orbits in a magnetic field, in our DFT code (7 atoms): 545 s on 16 vCPUs (Intel Xeon).", "PBEsol Fermi sheets at 295 K, for the sum over their triangles, in our DFT code (7 atoms): 42 s on 16 vCPUs (AMD EPYC)."]}